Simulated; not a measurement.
{"formula": "LaCuTeS", "space_group": "P2_1/c", "property": "point defect", "of": {"defect": "Mg on Cu's site"}, "method": {"name": "r²SCAN supercell at one k-point, searched from several starting structures in PBEsol, corrected for its size, and set against HSE06's band edges", "program": "VASP 6.6.1, with our DFT code for the band edges and the permittivity, and pydefect 0.10.1 for the correction", "known_error": "Twenty donors' levels were 0.15 eV from measured ones on average, but the seven deeper than 0.1 eV were 0.4 off and the worst 1.4; formation energies were 0.5 eV off for Schottky and Frenkel pairs, nearly all in halides, and a like calculation of neutral oxygen vacancies was 0.8 eV off."}, "notes": ["Charges from +1 to −1 were calculated, in a supercell of 48 atoms whose images lie 10.2 Å apart. There, at one mean-value k-point, away from Γ, VASP relaxed ten defect structures with PBEsol, and then, with r²SCAN, the best at each charge that the defect held. A relaxation stops, often at its first step in the second functional, once it is predicted to gain under 4 meV more in the first or 8 meV in the second, and that gain is counted. One that runs out of steps may have up to 50 meV left. The size correction (after Kumagai and Oba) uses a static permittivity of 20 to 26 by axis.", "Only the nearest neighbours are listed, so longer bonds may be left out.", "The remaining notes are on the crystal's structure and ground state.", "r²SCAN puts Cu's and Ag's filled d levels too high, so such a compound's gap is typically 0.6 to 1.1 eV too narrow, and can close.", "With spin–orbit coupling a gap in r²SCAN is usually too narrow, so it needn't be nearer the real one than the gap without."], "caution": "Some of these results are doubtful; see the notes after them.", "values": {"host_band_gap_eV": 1.07, "stable_charges": [1, 0], "transition_levels": [{"charges": "+1/0", "above_valence_band_eV": 1.05, "below_conduction_band_eV": 0.01, "kind": "shallow donor"}], "formation_energy_with_fermi_level_at_valence_band_top_eV": {"+1": 0.34, "0": 1.4}, "formation_energy_with_fermi_level_in_mid_gap_eV": 0.88, "growth_for_these_energies": {"favours_the_defect": "most", "chemical_potentials_from_elements_at_0_K_eV": {"Mg": -1.93, "Cu": 0.0}, "in_equilibrium_with": ["elemental Cu", "solid La₂TeS₂ (structure by analogy)", "solid La₆Te₁₁ from our own calculations", "solid MgS from the Materials Project"]}}, "structure": {"cell": {"a": 6.514, "b": 7.792, "c": 7.512, "beta": 94.69}, "sites": [["La", "4e", 0.1428, 0.0292, 0.2765], ["Cu", "4e", 0.4289, 0.6541, 0.4564], ["Te", "4e", 0.3805, 0.1088, 0.7228], ["S", "4e", 0.0948, 0.7277, 0.4999]], "relaxed_in": "r²SCAN", "starting_structure": "a measured one from the Crystallography Open Database"}, "ground_state": {"method": "r²SCAN", "program": "our DFT code", "energy_above_hull_meV_per_atom": 0, "magnetic_order": "none"}, "notes_on_the_results": {"notes": ["Aligned by the mean electrostatic potential, HSE06's valence-band top lies 0.37 eV below r²SCAN's, and its conduction-band bottom level with r²SCAN's, whose gap is 0.69 eV with the supercell's settings. These values leave out spin–orbit coupling, which narrows the ground state's gap by 0.14 eV. Unless it is said below, a deep level stays put while those edges move, so its depth changes by that edge's shift.", "The level (+1/0) is shallow: no deeper state of its electron was found by a search that began in PBEsol, and a hydrogen-like model with a calculated band mass of 0.43 free-electron masses binds it by roughly 0.012 eV.", "At a charge of +1, it has 1 S at 2.36 Å, 3 Te at 2.69 to 2.79 Å and 1 Cu at 2.85 Å, where Cu had 1 S at 2.30 Å, 1 Cu at 2.64 Å and 3 Te at 2.64 to 2.70 Å.", "Much of the conduction-band bottom lies on La, whose 4f levels r²SCAN misplaces, so the defect's levels are less sure than usual. At a charge of −1 the extra electrons spread widely from each of the search's usual starting structures that settled in PBEsol, whose conduction band lies too low. So four distorted starting structures were relaxed again at a k-point where that band lies 0.36 eV higher. None gave a settled structure with those electrons localised in the gap. A DX centre isn't ruled out."]}, "run_times": {"this_property": ["Our DFT code, r²SCAN single point (16 atoms, 24 k-points): 17 s on 4 vCPUs (AMD EPYC).", "Our DFT code, HSE06 single point, 2 runs (16 atoms, 48 k-points): 2.9 min each on 32 vCPUs (AMD EPYC).", "Our DFT code, r²SCAN single point with band energies (16 atoms, 54 k-points, bands at 4 k-points): 23 s on 4 vCPUs (AMD EPYC).", "Our DFT code, r²SCAN DFPT Γ-point phonons, permittivity and Born charges with their ground state (16 atoms, 112 k-points, further k-points of its own for the field's response): 10 min on 16 vCPUs (AMD EPYC).", "pydefect, finite-size charge corrections, 9 runs: 2 to 3 s each on 4 vCPUs (AMD EPYC), summing to 25 s.", "Its runs, timed or not, include those on the perfect crystal, and any on an element, but not those behind its hull of competing phases."]}}